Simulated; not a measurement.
{"formula": "Ta4WMn", "space_group": "P4/mmm", "property": "orbital make-up of the electronic states", "method": {"name": "r²SCAN, with Löwdin's projections of the states", "program": "our DFT code", "known_error": "In our tests on 61 crystals, our DFT code and VASP agreed within 0.05 eV on a centre and 1 point on a share nine times in ten, but another choice of orbitals often changes a share by 10 to 60% of itself, and typically moves a centre by 0.1 eV, or by 0.3 for an early metal's d and 0.7 for a metal's p."}, "notes": ["Our DFT code projects the states on free atoms' orbitals, made orthogonal by Löwdin's method, and our own script averages over energy, so counts and shares are approximate.", "A shell's centre is the mean energy of the middle 80% of its filled states, over all its element's atoms, and its marks are the means around their 10% and 90% points. Its count includes its share of the bonds, so a formally empty shell has one too.", "Energies are from the Fermi level, and states are counted down to −12 eV, or −17 for Ta 5d and W 5d. A shell may have gaps between its marks, so its centre is a mean and needn't be a level. Weight in a distant band can pull a mark far out, and the centre too.", "Densities of states are of both spins, and are converged to about 5%, except beside narrow peaks and in dips. Those at the Fermi level are averaged over about 0.1 eV, so beside a steep edge they take in its tail.", "The rest of the states lies in shells that aren't named, such as most elements' outer s, or in no orbital, as between the atoms. Most metals' empty p shells aren't projected on, so their neighbours' counts and shares take in part of that weight.", "These states are calculated without spin–orbit coupling, which would split Ta 5d and W 5d."], "structure": {"cell": {"a": 3.166, "c": 9.799}, "sites": [["Ta", "2g", 0, 0, 0.3485], ["Ta", "2h", 0.5, 0.5, 0.1645], ["W", "1a", 0, 0, 0], ["Mn", "1d", 0.5, 0.5, 0.5]], "relaxed_in": "r²SCAN", "starting_structure": "a calculated one from the Alexandria database"}, "values": {"filled_shells": {"Ta 5d": {"electrons_per_atom": 4.0, "centre_eV": -2.13, "lower_mark_eV": -4.2, "upper_mark_eV": -0.5}, "W 5d": {"electrons_per_atom": 5.1, "centre_eV": -2.11, "lower_mark_eV": -4.3, "upper_mark_eV": -0.5}, "Mn 3d": {"electrons_per_atom": 5.9, "centre_eV": -1.63, "lower_mark_eV": -3.3, "upper_mark_eV": -0.6}}, "states_at_the_fermi_level_per_eV_per_atom": 0.66, "mean_states_per_eV_per_atom_in_ranges_from_the_fermi_level": {"−1.5 to 0 eV": 1.31, "−0.3 to 0 eV": 0.78, "0 to 0.3 eV": 0.52, "0 to 1.5 eV": 0.59}, "shares_at_the_fermi_level_percent": {"Ta 5d": 49, "W 5d": 22, "Mn 3d": 11, "the rest": 17}, "states_at_the_fermi_level_per_eV_per_atom_of_its_element": {"Ta 5d": 0.49, "W 5d": 0.87, "Mn 3d": 0.43}}, "ground_state": {"method": "r²SCAN", "program": "our DFT code", "energy_above_hull_meV_per_atom": 29, "magnetic_order": "none"}, "notes_on_the_results": {"notes": ["Within 1.5 eV of the Fermi level the density of states, per eV and atom and averaged over about 0.1 eV, is highest (1.59) at −1.25 eV. It stays above half of that from −2.33 to −0.18 eV, which reaches beyond those 1.5 eV. Within 1.5 eV of the Fermi level it is lowest (0.32) at +0.85 eV."]}, "run_times": {"this_property": ["Our DFT code, r²SCAN single point with density of states (6 atoms, 484 k-points, 3,087-point k-mesh for the density of states): 32 s on 4 vCPUs (AMD EPYC)."]}}